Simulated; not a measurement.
{"formula": "YWN3", "space_group": "Ama2", "property": "Seebeck coefficient against doping and temperature", "of": {"carriers": "electrons"}, "method": {"name": "Boltzmann equation at a constant relaxation time, on HSE06's bands with spin–orbit coupling, as our own script fitted them to its levels and r²SCAN's", "program": "The DFT code and BoltzTraP2 26.3.1", "known_error": "In our only tests with gaps over 1 eV in r²SCAN, on three oxides and TiCoSb, whose gaps reach 2.2 eV, it fell short of all 14 measured coefficients, typically by a third."}, "notes": ["BoltzTraP2 interpolated the bands from 460 k-points that symmetry leaves distinct, and misses further points near the edges by about 1 meV.", "Each mass is that of one parabolic band with as many electrons and the same conductivity or Seebeck coefficient.", "While one sign of carrier conducts, the coefficient depends on how the relaxation time changes with energy, and not on its length. The second set of values has scattering in proportion to the density of states, which in doped crystals missed measurements by more, nearly always falling short, and sometimes had the wrong sign.", "The highest power factor is sought among the dopings of 10¹⁷ to 10²¹ per cm³ that give the coefficient the carriers' own sign, and leave the Fermi level within 0.5 eV of the gap.", "Doping only moves the Fermi level in the static crystal's bands, which is crude at 10²¹ per cm³. Phonon drag and polarons are left out, and whether the crystal can be so doped or so heated isn't calculated.", "The remaining notes are on the crystal's structure and ground state.", "The gap in r²SCAN is typically 20 to 30% too narrow, by our tests."], "caution": "Some of these results are doubtful; see the notes after them.", "values": {"net_doping_per_cm3": [1e+18, 1e+19, 1e+20, 1e+21], "seebeck_coefficient_microvolt_per_K": {"300 K": [-540, -343, -155, -25], "600 K": [-612, -413, -218, -50], "900 K": [-650, -452, -254, -74]}, "seebeck_coefficient_with_scattering_by_density_of_states_microvolt_per_K": {"300 K": [-493, -300, -134, -15], "600 K": [-586, -389, -198, -33], "900 K": [-627, -429, -233, -50]}, "seebeck_coefficient_by_axis_microvolt_per_K": {"a": {"300 K": [-541, -344, -156, -25], "600 K": [-612, -414, -218, -50], "900 K": [-650, -452, -254, -74]}, "b": {"300 K": [-436, -237, -31, -94], "600 K": [-558, -363, -205, -163], "900 K": [-733, -538, -370, -219]}, "c": {"300 K": [-542, -345, -156, -24], "600 K": [-612, -414, -218, -48], "900 K": [-649, -451, -253, -71]}}, "conductivity_over_relaxation_time_1e18_per_ohm_m_s": {"300 K": [0.033, 0.32, 3.1, 24], "600 K": [0.029, 0.29, 2.9, 23], "900 K": [0.027, 0.27, 2.7, 22]}, "conductivity_over_relaxation_time_by_axis_1e18_per_ohm_m_s": {"a": {"300 K": [0.053, 0.52, 5.0, 38], "600 K": [0.048, 0.48, 4.7, 37], "900 K": [0.044, 0.44, 4.3, 36]}, "b": {"300 K": [0.00088, 0.0082, 0.038, 0.44], "600 K": [0.00038, 0.0036, 0.027, 0.56], "900 K": [0.00037, 0.0037, 0.036, 0.76]}, "c": {"300 K": [0.044, 0.44, 4.2, 32], "600 K": [0.04, 0.4, 3.9, 31], "900 K": [0.037, 0.37, 3.6, 29]}}, "fermi_level_above_the_conduction_band_bottom_eV": {"300 K": [-0.1, -0.04, 0.04, 0.27], "600 K": [-0.25, -0.13, 0.0, 0.27], "900 K": [-0.42, -0.24, -0.05, 0.26]}, "conductivity_mass_in_electron_masses": {"300 K": [0.87, 0.87, 0.91, 1.2], "600 K": [0.96, 0.96, 0.98, 1.2], "900 K": [1.0, 1.0, 1.1, 1.3]}, "seebeck_mass_in_electron_masses": {"300 K": [1.4, 1.4, 1.4, 0.83], "600 K": [1.2, 1.2, 1.2, 0.85], "900 K": [1.1, 1.1, 1.1, 0.86]}, "highest_power_factor_over_relaxation_time_1e10_W_per_m_K2_s": {"300 K": 7.5, "600 K": 14, "900 K": 20}, "doping_at_that_power_factor_per_cm3": {"300 K": 9e+19, "600 K": 2e+20, "900 K": 3e+20}, "seebeck_coefficient_at_that_power_factor_microvolt_per_K": {"300 K": -161, "600 K": -170, "900 K": -174}, "gap_of_these_bands_eV": 2.5}, "structure": {"cell": {"a": 3.746, "b": 14.556, "c": 5.427}, "sites": [["Y", "4b", 0.25, 0.1704, 0], ["W", "4b", 0.25, 0.4117, 0.0486], ["N", "4b", 0.25, 0.0553, 0.6384], ["N", "4b", 0.25, 0.3033, 0.2284], ["N", "4b", 0.25, 0.3827, 0.7273]], "relaxed_in": "r²SCAN", "starting_structure": "a calculated one from the Materials Project"}, "ground_state": {"method": "r²SCAN", "program": "dft", "energy_above_hull_meV_per_atom": 35, "magnetic_order": "none"}, "notes_on_the_results": {"notes": ["The bands are r²SCAN's, corrected by a fit to HSE06's own levels at 54 k-points. Near the edges the fit misses a point that is left out of it by about 2 meV, on average.", "The bands have a gap of 2.50 eV, against a gap of 1.77 eV in r²SCAN with spin–orbit coupling.", "Within 0.3 eV of their bottom, the conduction bands have minima at the zone-boundary point k = (0, 1, 0) (one valley). Here k is in the reciprocal axes of the conventional cell. Valleys with a barrier of under 15 meV between them count as one.", "The values without an axis are for grains of all orientations side by side. It can conduct under 5% as well along b as it does at best, so the coefficient there is of little use.", "The remaining notes are on the crystal's structure and ground state.", "The crystal lies 35 meV per atom above another structure of this formula, one from our own calculations in space group Pnma."]}, "run_times": {"this_property": ["r²SCAN+SOC single point with band energies, 8 runs (10 atoms, 80 k-points): from 8 s (bands at 11 k-points) to 24 s (bands at 124 k-points) on 16 vCPUs (AMD EPYC), summing to 2.2 min.", "Gaussian-process model of a hybrid's correction to the bands, 3 runs: 3 to 4 s each on 4 vCPUs (AMD EPYC), summing to 11 s.", "HSE06+SOC single point with band energies, 2 runs (10 atoms, 32 k-points, light settings): 88 s (bands at 24 k-points) and 95 s (bands at 19 k-points) on 16 vCPUs (AMD EPYC).", "BoltzTraP2, band interpolation and Boltzmann transport (10 atoms, 14 bands, 460 irreducible k-points): 6 s on 4 vCPUs (AMD EPYC).", "BoltzTraP2, band interpolation and search for valleys (10 atoms, 14 bands, 460 irreducible k-points): 3 s on 4 vCPUs (AMD EPYC).", "Together these used 85 vCPU-minutes."]}}